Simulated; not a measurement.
{"material": "amorphous As₄₆Ge₂₀Se₃₄", "nominal_atomic_percent": {"As": 46.0, "Ge": 20.0, "Se": 34.0}, "how_its_cells_were_made": "A learned potential (a NEP) cooled 6 melts of about 100 atoms (starting temperature 1200 K) at 0.7 K/ps, under 0.3 GPa, and another, PET-MAD, annealed them. VASP, in r²SCAN+rVV10 without spin, then relaxed each glass's atoms and volume at 0 K. The melts were cooled under a load, which was chosen to bring six trial glasses near their measured densities. So fast a quench leaves more disorder than a real glass has, and the composition may really crystallise or unmix.", "cell": "Number 2 of 6. One cell's values scatter about the glass's.", "atoms_in_the_cell": {"As": 46, "Ge": 20, "Se": 34}, "structure": {"method": "A learned potential's quench, last relaxed in r²SCAN+rVV10 by our DFT code.", "cubic_cell_side_angstrom": 13.783, "positions_angstrom": {"As": [[5.39, 2.19, 7.84], [11.66, 6.83, 6.69], [13.0, 9.91, 4.87], [11.56, 6.83, 13.01], [0.34, 0.44, 0.07], [3.33, 8.81, 0.04], [8.33, 5.48, 4.25], [12.41, 8.22, 3.04], [2.11, 11.91, 5.32], [4.0, 13.19, 6.2], [1.19, 7.62, 13.64], [8.89, 12.45, 13.32], [12.31, 12.56, 0.09], [10.59, 3.47, 0.72], [10.84, 6.94, 9.05], [7.17, 3.97, 2.59], [12.49, 2.88, 2.2], [13.04, 8.82, 7.1], [1.55, 12.2, 13.4], [4.43, 5.73, 6.04], [3.06, 2.45, 11.03], [3.62, 13.59, 9.44], [8.78, 8.19, 8.25], [0.87, 1.27, 10.61], [10.7, 5.85, 1.38], [0.42, 12.0, 8.97], [8.42, 6.02, 0.37], [3.17, 5.92, 10.42], [1.69, 8.07, 7.51], [9.42, 3.73, 11.07], [13.69, 9.41, 1.13], [11.67, 9.3, 13.44], [4.62, 7.45, 7.76], [4.39, 11.66, 8.12], [7.22, 6.19, 8.46], [1.88, 4.47, 12.01], [10.36, 0.49, 5.35], [1.74, 12.77, 10.9], [1.0, 6.84, 9.58], [1.46, 0.4, 8.29], [9.51, 12.12, 4.32], [5.68, 2.53, 4.1], [9.29, 6.91, 12.01], [7.14, 2.66, 6.13], [6.87, 5.09, 6.24], [9.61, 8.07, 5.9]], "Ge": [[5.8, 12.52, 4.67], [4.13, 7.86, 2.25], [10.23, 13.41, 7.64], [3.97, 1.28, 13.07], [11.88, 2.8, 8.74], [4.37, 7.3, 12.15], [0.9, 8.55, 11.35], [10.68, 10.34, 5.63], [7.34, 0.14, 12.1], [7.3, 11.45, 9.42], [13.41, 2.7, 5.47], [3.56, 10.0, 4.73], [3.38, 4.53, 0.19], [9.33, 4.98, 8.93], [0.95, 5.23, 3.48], [8.32, 8.0, 1.75], [0.18, 0.23, 2.77], [7.97, 9.0, 12.22], [8.23, 1.62, 10.33], [2.25, 10.34, 8.51]], "Se": [[3.21, 2.39, 1.2], [10.79, 11.13, 7.9], [6.34, 3.09, 9.89], [0.06, 3.57, 7.66], [11.78, 3.95, 4.28], [3.83, 12.79, 13.77], [12.78, 0.33, 5.52], [6.28, 1.68, 13.54], [12.66, 9.79, 11.27], [12.04, 12.35, 2.48], [5.85, 12.34, 11.2], [5.19, 10.81, 3.14], [2.14, 8.5, 3.62], [9.17, 10.97, 11.31], [7.69, 11.73, 5.91], [6.93, 7.34, 3.57], [13.77, 4.62, 1.23], [7.06, 9.64, 0.55], [6.12, 8.4, 10.8], [11.79, 3.67, 10.97], [3.32, 5.5, 2.38], [11.63, 0.51, 9.33], [5.3, 9.03, 6.14], [8.98, 2.42, 2.22], [7.96, 0.05, 8.47], [3.69, 3.78, 7.3], [10.08, 3.36, 7.34], [1.63, 2.9, 4.29], [2.84, 9.89, 10.81], [5.46, 5.36, 13.11], [6.52, 0.46, 3.19], [2.22, 12.62, 3.08], [10.26, 9.31, 2.47], [10.61, 0.27, 13.02]]}}, "density": {"method": "The volume that VASP's r²SCAN+rVV10 gave after the learned potential's quench.", "known_error": "It was about 4% under the measured density in 32 chalcogenide glasses and films.", "g_per_cm3": 4.81}, "thermal_conductivity": {"method": "Calculated by the harmonic theory of Allen and Feldman, in r²SCAN+rVV10 without spin, by our plane-wave PAW DFT code. That relaxed the cell's atoms again at its volume, to 0.003 eV/Å, and found its force constants by perturbation theory, at 300 eV and Γ. They were interpolated to 4×4×4 wavevectors, with the long-ranged forces of the Born charges. A mode's diffusivity sums its couplings to the others by the heat flux, and we gave that sum's delta function a Gaussian's standard deviation of 0.44 meV, which is four spacings of the lower half of the modes. The modes have Bose–Einstein statistics, and the structure is frozen at every temperature. Anharmonicity, the long free paths of sound waves, any electrons' heat and a film's interfaces are left out.", "known_error": "It usually reads low, and it failed its check on changes. For about 35 chalcogenide glasses and films at room temperature, it gave a median of about 0.75 of the measured value, and 0.6 to 1.15 for eight in ten. Most bulk selenides read about 0.7, as did Ge₂Sb₂Te₅, the best-measured film, while one laboratory's films and two Te-rich glasses mostly read high. It followed the changes among bulk Ge–Ga–Se glasses, but among like tellurides it did worse than assuming none. Other temperatures are unchecked, and many such glasses soften or crystallise below 600 K.", "at_300_k_w_per_m_k": 0.179, "along_x_y_and_z_at_300_k_w_per_m_k": [0.18, 0.189, 0.168], "by_temperature_w_per_m_k": {"100 K": 0.16, "150 K": 0.171, "200 K": 0.175, "250 K": 0.178, "300 K": 0.179, "400 K": 0.18, "500 K": 0.181, "600 K": 0.181}}, "dielectric_response": {"method": "Perturbation theory in r²SCAN+rVV10 by our DFT code, on one shifted k-point, with the ions' part from the harmonic modes at Γ. One soft mode can dominate that part in a cell.", "known_error": "These weren't checked against measurements, and defect levels in a quenched cell's gap can inflate them. In 99 chalcogenide cells the electronic constant was a median 6% above that of a method in VASP, and the static one 9%. In this cell, the program warned that the k-points may be too few for this response.", "electronic_dielectric_constant": 12.5, "static_dielectric_constant": 17.2, "mean_born_charges_e": {"As": 0.23, "Ge": 2.21, "Se": -1.61}}, "run_times": ["r²SCAN+rVV10 relaxation, perturbation theory with a field and Allen–Feldman sums in our DFT code (100 atoms): 1,055 s on 16 vCPUs (AMD EPYC)."]}